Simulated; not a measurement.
{"material": "amorphous In₆₈Ga₂₀Zn₁₂ oxide", "family": "amorphous oxide semiconductors", "design": {"base": "In", "second": "Zn", "second_percent": 12, "third": "Ga", "third_percent": 20, "fourth": null, "fourth_percent": 0}, "nominal_atomic_percent": {"Ga": 8.2, "In": 27.87, "O": 59.02, "Zn": 4.92}, "method": "The learned potential PET-MAD-S 1.6 cooled 6 melts of about 100 atoms (starting temperature 3200 to 3700 K) at 71 to 220 K/ps, with its pressure corrected to DFT's, to 45% of their starting temperature, and then to 300 K in a few ps. r²SCAN+rVV10 then relaxed each glass's atoms and volume at 0 K. Springs kept the hot anions from pairing. So fast a quench leaves more disorder than a real glass has, and the composition may really crystallise or unmix. VASP then calculated the cells in r²SCAN+rVV10 at one k-point, without spin. A cell counts as relaxed if no force is over 0.15 eV/Å. A learned potential proposes how the ions follow a strain or a field, and directions in which it slides are pinned. That can leave one cell's modulus a fifth too high. The moduli are Voigt's averages, an upper bound. Neighbours are counted within 1.32 times the cation's usual distance to its three nearest anions, and their means are over the cations. The mean bond length averages each kind of bond's median. The formation energy is from the elements' crystals and molecules, whose runs had their own cutoff and k-meshes, with no correction. The electrons' responses are plain r²SCAN's. ε∞ is from our DFT code, by perturbation theory on a 3×3×3 mesh, with the cells as VASP had relaxed them. The ions' part of κ is VASP's, with Born charges from a finite field at one k-point. The spectrum is VASP's, of independent electrons on a 3×3×3 mesh, with the empty bands raised by HSE06's shift. Tauc's line is fitted where α is 30,000 to 200,000 per cm, and no gap is given where it ends well below the cells' lowest transitions. The index is at 633 nm, from our DFT code's ε∞, with that spectrum's dispersion.", "check_against_measurements": {"summary": "Against measurements on dense films and bulk glasses of oxides and oxynitrides, this method's mean error, and its root-mean-square error in a change, were: density 1% low and 5% (45 cases); Young's modulus 18% low and 21% (29 cases); index 1% high and 3% (34 cases); dielectric constant κ 3% low and 37% (76 cases); Tauc gap 13% low and 23% (31 cases, and 1 with no value). Over amorphous materials of all sorts, they were 1% high and 2% for 50 bond lengths, and 1% high and 13% for 53 coordination numbers. No formation energy or thermal conductivity was compared. Those cases had ε∞ from VASP's finite field at one k-point, so the index and κ with our DFT code's ε∞ haven't been compared with measurements.", "properties": {"density": {"bar": "met", "least_change_taken_as_resolved": "12%"}, "Young's modulus": {"bar": "missed, with an error in a change of 21% (23% among films), against a bar of 11% and 64% for predicting no change", "least_change_taken_as_resolved": "26%"}, "refractive index": {"bar": "missed, with an error in a change of 4.1% among films, against a bar of 3.5% and 19% for predicting no change", "least_change_taken_as_resolved": "7%"}, "dielectric constant κ": {"bar": "missed, with an error in a change of 37% (45% among films), against a bar of 15% and 90% for predicting no change", "least_change_taken_as_resolved": "57%"}, "mean bond length": {"bar": "missed, with an error in a change of 2.7% among films, against a bar of 2% and 22% for predicting no change", "least_change_taken_as_resolved": "4%"}, "mean coordination number": {"bar": "missed, with an error in a change of 13% (15% among films), against a bar of 10% and 69% for predicting no change", "least_change_taken_as_resolved": "17%"}}}, "density_g_per_cm3": {"mean": 6.548, "standard_error": 0.015, "cells": 6}, "youngs_modulus_gpa": {"mean": 112.904, "standard_error": 3.257, "cells": 6}, "refractive_index": {"mean": 2.158, "standard_error": 0.002, "cells": 4}, "static_dielectric_constant": {"mean": 15.486, "standard_error": 0.227, "cells": 4}, "mean_coordination": {"mean": 5.293, "standard_error": 0.045, "cells": 6}, "mean_bond_length_angstrom": {"mean": 2.099, "standard_error": 0.003, "cells": 6}, "formation_energy_ev_per_atom": {"mean": -1.809, "standard_error": 0.004, "cells": 6}, "reuss_lower_bound_on_youngs_modulus_gpa": 99.523, "neighbours": {"Ga": {"O": {"number": 4.551, "median_distance_angstrom": 1.887}}, "In": {"O": {"number": 5.671, "median_distance_angstrom": 2.163}}, "O": {"Ga": {"number": 0.63, "median_distance_angstrom": 1.887}, "In": {"number": 2.675, "median_distance_angstrom": 2.163}, "Zn": {"number": 0.373, "median_distance_angstrom": 1.997}}, "Zn": {"O": {"number": 4.4, "median_distance_angstrom": 1.997}}}, "notes_on_the_results": {"remarks": ["1 of the 6 melts showed Bragg peaks at first, and ended amorphous only when cooled again, faster.", "HSE06's highest filled and lowest empty levels at Γ, which may be a defect's, lie 2.09, 2.06, 2.19, 2.36 eV apart in the cells. It puts the six levels on each side of the gap 1.13 eV further apart, on average, than r²SCAN does.", "No Tauc gap is given, since the fitted line ends below the cells' lowest transitions.", "The cells' own indices are 2.158, 2.152, 2.159, 2.163, and those cells' mean density is 6.534 g/cm³."]}, "run_times": ["r²SCAN response to a field in our DFT code, 4 runs (100 atoms): 28 to 33 s each on one H100."]}